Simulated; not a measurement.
{"formula": "CuP2", "space_group": "P2_1/c", "property": "each d shell's own U and V, and the gap and moments with them", "method": {"name": "linear response for U and V, starting from the crystal as relaxed in r²SCAN", "program": "dft", "settings": {"element": "Cu"}, "run_in": "PBEsol+U+V", "as_run": ["Linear response in the DFT code, in PBEsol, gives this crystal no U. Cu has a full d shell, with every orbital at least 96% filled, and a full shell barely responds to a shift of its levels, so that a U from it would mean nothing."], "in_general": "U, the repulsion within a d shell, and V, that with the ligands' p shells, come from their occupations' response to shifted levels, self-consistently in PBEsol, on the ground state's structure and magnetic order. A U belongs to its functional and orbitals, here the 2+ ions'. Gaps missed measured ones by 0.7 eV on average. A 3d oxide's valence top can be falsely O p, as in LiCoO₂. The DFT code calculates the states, their responses and each U and V. Our own scripts take means, gaps and orbitals' shares from its outputs, and the middle of any V that it gives only as a range."}, "values": {"mean_U_by_linear_response_in_eV": null, "mean_V_to_the_ligands_by_linear_response_in_eV": null, "band_gap_by_PBEsol+U+V_in_eV": null, "largest_moment_of_an_atom_by_PBEsol+U+V_in_μB": null, "d_share_of_the_valence-band_top_by_PBEsol+U+V_in_%": null}, "structure": {"cell": {"a": 5.769, "b": 4.793, "c": 7.506, "beta": 112.53}, "sites": [["Cu", "4e", 0.1459, 0.0398, 0.42], ["P", "4e", 0.2448, 0.7202, 0.6996], ["P", "4e", 0.4072, 0.1164, 0.0807]], "relaxed_in": "r²SCAN", "starting_structure": "a measured one from the Crystallography Open Database"}, "notes_on_the_results": {"notes": ["Linear response in the DFT code, in PBEsol, gives this crystal no U. Cu has a full d shell, with every orbital at least 96% filled, and a full shell barely responds to a shift of its levels, so that a U from it would mean nothing."]}, "run_times": {"this_calculation": ["PBEsol+U+V ground state (12 atoms, 8 k-points): 3 s on 16 vCPUs (AMD EPYC)."]}}